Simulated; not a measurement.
{"property": "capture of carriers at a defect's level", "host": "wurtzite AlN", "formula": "AlN", "space_group": "P6_3mc", "defect": "Si on a site of Al next to Si on a site of Al", "symbol": "Si_Al–Si_Al", "level": "(+1/0)", "method": "Every value is calculated by DFT, and not measured, in our plane-wave PAW DFT code. Each is under its method's name: the screened hybrid HSE06; DD-r²SCAN, which is r²SCAN with a share of 1/ε∞ = 0.236 of unscreened exact exchange; the middle-range hybrid HISS; or plain r²SCAN, whose gap is too narrow. The cell has 160 sites, on r²SCAN's lattice, with one mean-value k-point and smooth cutoffs centred on 480 eV (HSE06 and HISS) and 510 eV (DD-r²SCAN and r²SCAN). Each charge's start came from a search of many sites, shapes and spins in r²SCAN and HSE06, on an earlier build. HSE06 relaxed those starts. To find two states that a downhill path joins, one charge's structure is then given the other charge and relaxed. Each method relaxed both states at those spins, and followed each along the line through the minima, with closed shells kept unpolarised. Lower electronic states were searched for at both minima's structures, and not at the other points. The points take a looser SCF tolerance than the default, which moved a test's energy by under 0.2 meV. Where the carrier leaves its orbital on the defect, the difference of the two curves is extended as a straight line. Levels have Kumagai and Oba's correction (Phys. Rev. B 89, 195205), and count from that method's own band edges. The ions beyond the cell are added, as a second vibration that a point charge displaces, to the relaxation energies, Huang–Rhys factors, light, barriers and cross-sections. Cross-sections follow Alkauskas, Yan and Van de Walle (Phys. Rev. B 90, 075202), on each method's anharmonic curves. All take HSE06's electron–phonon coupling with the bands within 26 meV of the edge, uncorrected for the cell's charge, and a point charge's Sommerfeld factor at HSE06's harmonic mean mass. That analysis is by our own code. There is no spin–orbit coupling, dispersion term, vibrational entropy or narrowing of the gap by vibrations.", "lab_check": {"result": "This kind missed most of the marks that were set before it was compared with measurements. Only its levels passed. The figures are HSE06's, mostly for Si, Ge and GaN, and no gate oxide or silicon nitride was checked.", "levels": "Passed in HSE06 and DD-r²SCAN, and missed in the other two. 55 of 57 were found, and missed by 0.13 eV on average (10% of the gap), and by up to 0.67. DD-r²SCAN's missed by 0.13, HISS's by 0.18 and r²SCAN's by 0.28. Differences within a host missed by 0.14 eV, which is 90% of their mean size, though those over 0.2 eV had the right sign in 93% of pairs. The only three in oxides (Ga₂O₃ and ZnO) were all about 0.4 eV too shallow (34 to 71% of their depth). HSE06's gaps of GaN and AlN are 8% too narrow, and the other hybrids' 5 to 16% too wide. Oxides' gaps may be further off.", "relaxation_energies": "Missed. 20 were too large by 0.17 eV on average (53% of the measured mean), as an offset and not a factor, and the other hybrids' were larger still. In GaN about 0.07 eV of that comes from how the measured ones are defined. Changes within a host were good to 28%, and those over 0.1 eV had the right sign in 96% of pairs. Ten phonon energies were 37% too low, largely as they leave out the ions beyond the cell.", "light": "Missed. All 16 energies were too low, by 0.45 eV on average (17%; DD-r²SCAN's missed by 12% and HISS's by 11%) and by up to 1.3 in ZnO, though changes over 0.2 eV within a host all had the right sign. Ten widths in GaN were within 11% on average, but their order was unreliable.", "cross_sections": "Missed badly. 30 of 44 got a value. The 16 that release under three times their relaxation energy were off by a median factor of 10, and by up to 10⁵. The other 14 were off by a median factor of about 6,000, and by up to 10¹⁰ or more, nearly all too low, as were all 7 at attractive centres.", "barriers": "Missed. The cross-sections' own had a value for only 11, which missed by 0.02 eV on average, or as much as their size. Of the 16 classical barriers on the curves, 8 were under 0.1 eV, and the rest were 0.12 to 2.3 eV. So a high barrier or a small cross-section here doesn't show that the real capture is slow."}, "known_error": "A random sample, of 69 levels of 25 defects, was repeated in HSE06 in a cell about twice as large, at one k-point. In gaps over 2 eV the levels moved by 0.3% of the gap on average, the relaxation energies by 1.5% of their mean and the barriers by 5% of theirs. In narrower gaps those were 1.3%, 7% and 27%, the last mostly in a few cases. Cross-sections typically moved under twofold, but at worst by over 10⁵ (in Ge). By the later, fuller set of those repeats, about one in nine distances between the minima, and one in seven Huang–Rhys factors, moved by 10% or more. Searching 26 crossings in all coordinates changed their barriers by about 20% of their mean, and lowered 5 by over 0.1 eV. In a small cell, VASP's HSE06 repeated 172 sums of the two relaxation energies to 0.3% of their mean in the wider gaps, and to 0.5% in the narrower. In one more it ended in another electronic state, and was 55% higher. A barrier that rests on an extended curve is rough. Searching 61 defects again, with three times the random moves, found a lower state at 7 of their 183 stable charges (4%).", "definitions": "Q is the mass-weighted distance along the straight line from the higher charge's minimum (x = 0) to the lower's (x = 1). A charge's relaxation energy is its energy at the other's structure above its own minimum. Its phonon energy is from the cell's curvature along Q about that minimum, and its Huang–Rhys factor counts the phonons in its relaxation. A barrier on the curves is the least classical energy at which the two states meet, with the carrier at its band's edge. Tunnelling or a crossing off the line can make a real activation energy far lower, and a repulsive centre's field adds to it. Marcus's is (released − λ)²/4λ, for the mean relaxation energy λ, where the two are within twofold. A capture is inverted if it releases more than the final charge's relaxation energy. Light's energies are vertical ones, between the level and that band's edge. They're given where they lie in the gap and both charges keep the carrier on the defect, and don't show that it glows. A width is at half height, for a Gaussian. It takes one vibration along the line for all those in the cell, and so is narrower than they would give wherever soft and stiff ones both take part. A cross-section is for direct capture by many phonons alone, into one final structure, and is the coefficient over √(3kT/m), with the density-of-states mass. It leaves out capture through excited or hydrogen-like states, other vibrations, Auger capture and light, so a real one can be far larger. The carrier is taken to be in its band, though many oxides trap holes by themselves. A host's atom between the sites, with an empty site beside it, has sometimes just swung aside by about 1 Å, with its bonds whole. A small v is a vacancy.", "notes_with_values_in_HSE06_unless_they_name_another_method": ["Some of these results are doubtful; see the notes after them."], "band_gap_eV": {"HSE06": 5.59, "DD-r²SCAN": 6.65, "HISS": 6.62, "r²SCAN": 4.91}, "level_above_valence_band_eV": {"HSE06": 4.46, "DD-r²SCAN": 5.06, "HISS": 4.98, "r²SCAN": 3.97}, "distance_between_the_minima_u½Å": {"HSE06": 3.15, "DD-r²SCAN": 3.13, "HISS": 3.19, "r²SCAN": 3.07}, "longest_move_of_an_atom_Å": {"HSE06": 0.49, "DD-r²SCAN": 0.48, "HISS": 0.49, "r²SCAN": 0.48}, "part_of_each_relaxation_energy_from_ions_beyond_the_cell_eV": 0.2, "states": [{"charge": 1, "net_spin_μB": 1, "structure_in_HSE06": "One Si lies on a 4-fold site of Al, with 4 N at 1.77 to 1.80 Å. Those two atoms are 3.23 Å apart.", "relaxation_energy_eV": {"HSE06": 1.61, "DD-r²SCAN": 1.64, "HISS": 1.67, "r²SCAN": 1.58}, "phonon_energy_meV": {"HSE06": 42, "DD-r²SCAN": 41, "HISS": 41, "r²SCAN": 40}, "Huang_Rhys_factor": {"HSE06": 36.0, "DD-r²SCAN": 37.0, "HISS": 37.0, "r²SCAN": 36.0}}, {"charge": 0, "net_spin_μB": 0, "structure_in_HSE06": "One Si lies 0.76 Å from a 4-fold site of Al, with 3 N at 1.78 to 1.80 Å and 2 Al at 2.41 Å. One Si lies on a 4-fold site of Al, with 4 N at 1.71 to 1.80 Å. Those two atoms are 3.69 Å apart.", "relaxation_is_a_rough_one_from_an_extended_curve_in": "r²SCAN", "relaxation_energy_eV": {"HSE06": 1.65, "DD-r²SCAN": 1.81, "HISS": 1.93, "r²SCAN": 1.66}, "phonon_energy_meV": {"HSE06": 47, "DD-r²SCAN": 49, "HISS": 49, "r²SCAN": 48}, "Huang_Rhys_factor": {"HSE06": 32.0, "DD-r²SCAN": 35.0, "HISS": 37.0, "r²SCAN": 32.0}}], "electron_capture": {"reaction": "Si_Al–Si_Al(+1) + e⁻ → Si_Al–Si_Al(0)", "centre": "attractive", "energy_released_eV": {"HSE06": 1.13, "DD-r²SCAN": 1.59, "HISS": 1.64, "r²SCAN": 0.94}, "barrier_on_the_curves_eV": {"HSE06": 0.07, "DD-r²SCAN": 0.01, "HISS": 0.02}, "Marcus's_barrier_eV": {"HSE06": 0.04, "DD-r²SCAN": 0.0, "HISS": 0.0, "r²SCAN": 0.07}, "absorbed_light_that_frees_the_carrier_eV": {"HSE06": 2.74, "DD-r²SCAN": 3.23, "HISS": 3.31, "r²SCAN": 2.52}, "doubts_on_the_cross_section": "A value over 1.4e-13 cm² passes what s-wave scattering allows at 300 K, so it only shows that the capture is very fast.", "direct_multiphonon_cross_section_at_300_K_cm²": {"HSE06": 5.8e-14, "DD-r²SCAN": 4.6e-13, "HISS": 3.6e-13, "r²SCAN": 1.5e-14}, "its_range_among_the_hybrids_in_decades": 0.9, "in_HSE06": {"coupling_eV_per_u½Å": 0.075, "coupling_taken_at": "Si_Al–Si_Al(0)", "Sommerfeld_factor_at_300_K": 11.0, "coefficient_at_300_K_cm³_per_s": 1.2e-06, "cross_section_cm²": {"150 K": 6e-14, "450 K": 5.7e-14}, "its_activation_energy_near_300_K_eV": 0.0}}, "hole_capture": {"reaction": "Si_Al–Si_Al(0) + h⁺ → Si_Al–Si_Al(+1)", "centre": "neutral", "energy_released_eV": {"HSE06": 4.46, "DD-r²SCAN": 5.06, "HISS": 4.98, "r²SCAN": 3.97}, "barrier_on_the_curves_eV": {"HSE06": "over 2.5", "DD-r²SCAN": "over 2.5", "HISS": "over 2.5"}, "Marcus's_barrier_eV": {"HSE06": 1.23, "DD-r²SCAN": 1.61, "HISS": 1.41, "r²SCAN": 0.85}, "emitted_light_eV": {"HSE06": 2.86, "DD-r²SCAN": 3.42, "HISS": 3.31, "r²SCAN": 2.39}, "its_width_at_0_K_eV": {"HSE06": 0.59, "DD-r²SCAN": 0.6, "HISS": 0.61, "r²SCAN": 0.6}, "direct_multiphonon_cross_section_at_300_K_cm²": {"HSE06": "under 1e-24", "DD-r²SCAN": "under 1e-24", "HISS": "under 1e-24", "r²SCAN": "under 1e-24"}, "in_HSE06": {"coupling_eV_per_u½Å": 0.019, "coupling_taken_at": "Si_Al–Si_Al(0)", "Sommerfeld_factor_at_300_K": 1.0}}, "agreement_between_methods": {"the_level_lies": {"in the gap's upper half": "HSE06, DD-r²SCAN, HISS and r²SCAN"}, "the_lower_barrier_on_the_curves_is": {"the electron's": "HSE06, DD-r²SCAN, HISS and r²SCAN"}, "the_electron's_capture_is": {"not inverted": "HSE06, DD-r²SCAN, HISS and r²SCAN"}, "the_hole's_capture_is": {"inverted": "HSE06, DD-r²SCAN, HISS and r²SCAN"}, "range_of_λ_among_the_hybrids_as_percent_of_its_mean": 10}, "atoms_in_HSE06": {"orbital_that_takes_the_carrier": "By Löwdin's projections at x = 0.4 and one k-point, which can make like atoms differ, it has 32% on Si1 (mostly p), 10% on Al1 (mostly p), 10% on Al2 (mostly p), 7% on N4 (mostly p) and 7% on N2 (mostly p), and 4% on the half of the atoms that is furthest from the defect.", "bonds_and_near_distances_that_change_most_Å_from_+1_to_0": ["N7–Si1 2.045 → 2.834", "Al2–Si1 2.795 → 2.406", "Al1–Si1 2.791 → 2.411", "N7–Al4 1.971 → 1.859", "Al3–N7 1.966 → 1.858", "N7–Si2 1.804 → 1.708"], "columns": "atom | place at x = 0, in Å from the defect's middle | move to x = 1, in Å | moments at x = 0 and 1, in μB | Bader charges likewise", "nearest_atoms": ["Si1 | 0.87 0.50 1.26 | 0.40 0.23 0.16 | 0.25 0.00 | 2.59 1.65", "Si2 | -0.87 -0.50 -1.26 | -0.06 -0.03 0.01 | 0.00 0.00 | 3.12 3.13", "N1 | 0.56 0.32 -1.89 | -0.04 -0.02 0.00 | 0.00 0.00 | -2.46 -2.46", "N2 | 0.57 2.11 0.56 | -0.01 0.01 -0.01 | 0.08 0.00 | -2.51 -2.46", "N3 | -0.90 -2.19 -1.83 | -0.01 -0.03 -0.04 | 0.00 0.00 | -2.46 -2.46", "N4 | 2.12 -0.56 0.56 | 0.00 -0.02 -0.01 | 0.08 0.00 | -2.50 -2.46", "N5 | -2.35 0.32 -1.83 | -0.04 0.00 -0.04 | 0.00 0.00 | -2.46 -2.46", "N6 | 0.61 0.35 3.03 | 0.04 0.02 0.04 | 0.05 0.00 | -2.47 -2.47", "N7 | -0.79 -0.45 0.54 | -0.25 -0.14 -0.09 | 0.00 0.00 | -2.40 -2.38", "Al1 | 2.21 2.96 1.23 | 0.06 -0.03 0.02 | 0.10 0.00 | 2.46 2.47", "Al2 | 3.67 0.43 1.23 | 0.00 0.07 0.03 | 0.10 0.00 | 2.46 2.47", "Al3 | -0.88 -2.31 1.19 | -0.04 0.00 -0.03 | 0.00 0.00 | 2.48 2.49", "Al4 | -2.44 0.39 1.19 | -0.02 -0.03 -0.03 | 0.00 0.00 | 2.48 2.48", "N8 | 3.79 2.19 0.57 | 0.08 0.05 -0.04 | 0.04 0.00 | -2.52 -2.49"]}, "curves_in_HSE06": {"columns": "x | Q in u½Å | the cell's energy in eV above its own minimum, of Si_Al–Si_Al(+1) | of Si_Al–Si_Al(0). Brackets mark a point that the curve leaves out, as one charge's electrons are changing their state there or before it, and a dash one that wasn't obtained.", "points": ["-0.74 | -2.32 | 2.652 | –", "-0.60 | -1.89 | 1.470 | –", "-0.45 | -1.42 | 0.664 | (2.304)", "-0.30 | -0.95 | 0.242 | (1.955)", "0.00 | 0.00 | 0.000 | 1.448", "0.20 | 0.63 | 0.066 | 1.075", "0.40 | 1.26 | 0.238 | 0.692", "0.60 | 1.89 | 0.506 | 0.347", "0.80 | 2.52 | 0.886 | 0.097", "1.00 | 3.15 | 1.408 | 0.000", "1.25 | 3.92 | 2.303 | 0.180", "1.44 | 4.54 | 3.256 | 0.622", "1.65 | 5.19 | 4.516 | 1.416", "1.86 | 5.85 | 6.109 | 2.612"]}, "host_crystal": {"primitive_cell_Å": ["3.1071 0.0000 0.0000", "-1.5536 2.6908 0.0000", "0.0000 0.0000 4.9789"], "supercell_matrix": [[-4, 0, 0], [1, -2, 2], [2, 5, 0]], "nearest_image_Å": 12.4, "means_over_directions_in_r²SCAN": {"optical_permittivity": 4.24, "static_permittivity": 8.23, "mean_longitudinal_optical_phonon_meV": 113}, "masses_of_one_band_and_valley_in_HSE06": {"electron": {"density_of_states": 0.3, "harmonic_mean": 0.3}, "hole": {"density_of_states": 1.6, "harmonic_mean": 0.64}}}, "notes_on_the_results": {"notes_with_values_in_HSE06_unless_they_name_another_method": ["This Si_Al–Si_Al(+1) lies 0.10 eV above the lowest that was found at that charge, and so is metastable. The level between the two charges' lowest states is at 4.56 eV from the valence band's edge.", "Si_Al–Si_Al(+1) is never the lowest charge (a negative U), by at least 0.25 eV: +2 and 0 are equal at 4.82 eV from the valence band's edge.", "In the search for starts this pair at +1 lay above its separated parts at every Fermi level, so there it isn't bound, and would last only while they can't move.", "In HSE06 the bound on the hole's barrier holds only on this straight line. Two parabolas with the mean relaxation energy would cross at under half that height, so a bent path may be far lower."]}, "run_times": ["HSE06 relaxation and search for lower electronic states in our DFT code, 4 runs (160 atoms): 15 to 32 s each on one H100.", "HSE06 in our DFT code: both charges' relaxations, the points of both curves, and the searches for lower electronic states (160 atoms): 148 s on one H100.", "HSE06 relaxation of the perfect supercell, and band edges in the primitive cell, in our DFT code (160 atoms): 16 s on one H200.", "HSE06 electron–phonon couplings with the band edges in our DFT code (160 atoms): 46 s on one H100.", "DD-r²SCAN in our DFT code: both charges' relaxations, the points of both curves, and the searches for lower electronic states (160 atoms): 144 s on one H100.", "DD-r²SCAN relaxation of the perfect supercell, and band edges in the primitive cell, in our DFT code (160 atoms): 17 s on one H200.", "HISS in our DFT code: both charges' relaxations, the points of both curves, and the searches for lower electronic states (160 atoms): 164 s on one H100.", "HISS relaxation of the perfect supercell, and band edges in the primitive cell, in our DFT code (160 atoms): 34 s on one H200.", "r²SCAN in our DFT code: both charges' relaxations, the points of both curves, and the searches for lower electronic states (160 atoms): 496 s on 32 vCPUs (AMD EPYC 9755).", "r²SCAN relaxation of the perfect supercell, and band edges in the primitive cell, in our DFT code (160 atoms): 12 s on one H200."]}